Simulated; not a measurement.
{"formula": "Mg4TeSe3", "space_group": "R3m", "property": "point defect", "of": {"defect": "interstitial Te"}, "method": {"name": "HSE06 supercell at one k-point, with the atoms held where r²SCAN+rVV10 left them after a search in PBEsol, and corrected for its size", "program": "VASP 6.6.1, with our DFT code for the band gap and the permittivities, and pydefect 0.10.1 for the correction", "known_error": "This sort of defect wasn't checked systematically, but donors' levels deeper than 0.1 eV were 0.3 eV from measured ones on average, and anion vacancies' 0.5 eV."}, "notes": ["Charges from 0 to −2 were calculated, in a supercell of 56 atoms whose images lie 11.3 Å apart. There, at one mean-value k-point, away from Γ, VASP relaxed twelve defect structures with PBEsol, and then, with r²SCAN+rVV10, the best at each charge that the defect held. A relaxation stops, often at its first step in the second functional, once it is predicted to gain under 4 meV more in the first or 8 meV in the second, and that gain is counted. One that runs out of steps may have up to 50 meV left. The size correction (after Kumagai and Oba) uses a static permittivity of 6.9.", "Each charge's spin was chosen at a k-point that splits degenerate levels, and in PBEsol unless another came close there, so a higher one may be the true one. Only its likeliest places were calculated, so a lower one may have been missed. Only the nearest neighbours are listed, so longer bonds may be left out.", "The remaining notes are on the crystal's structure and ground state.", "The gap in r²SCAN+rVV10 is typically 20 to 30% too narrow, by our tests.", "With spin–orbit coupling a gap in r²SCAN+rVV10 is usually too narrow, so it needn't be nearer the real one than the gap without."], "caution": "Some of these results are doubtful; see the notes after them.", "values": {"host_band_gap_eV": 2.46, "stable_charges": [0, -1], "further_charges_may_be_stable": true, "transition_levels": [{"charges": "0/-1", "above_valence_band_eV": 2.33, "below_conduction_band_eV": 0.12}]}, "structure": {"cell": {"a": 4.278, "c": 42.023}, "sites": [["Mg", "3a", 0, 0, 0], ["Mg", "3a", 0, 0, 0.2403], ["Mg", "3a", 0, 0, 0.4936], ["Mg", "3a", 0, 0, 0.7467], ["Te", "3a", 0, 0, 0.3065], ["Se", "3a", 0, 0, 0.0611], ["Se", "3a", 0, 0, 0.5547], ["Se", "3a", 0, 0, 0.8078]], "relaxed_in": "r²SCAN+rVV10", "starting_structure": "a calculated one, made by putting other elements into a structure from the Materials Project or the Crystallography Open Database and relaxing it with the learned potential PET-OMat"}, "ground_state": {"method": "r²SCAN+rVV10", "program": "our DFT code", "energy_above_hull_meV_per_atom": 37, "magnetic_order": "none"}, "notes_on_the_results": {"notes": ["VASP then ran HSE06 on two of the defect's structures and on the perfect cell, with the atoms held. Those are the states that were stable in r²SCAN or might become so, and the hybrid hasn't tested any other charge. The valence-band top is the perfect cell's highest level, moved by r²SCAN's step from its k-point to the true top, and the gap of 2.5 eV is HSE06's by our DFT code. These values leave out spin–orbit coupling, which narrows the ground state's gap by 0.27 eV.", "As the Fermi level rises through the gap, the defect's charge goes from 0 to −1. (0/−1) lies 2.33 eV above the valence-band top and 0.12 eV below the conduction-band bottom. No positive state was found to be stable in the gap.", "Counting from the valence-band top, the study from r²SCAN+rVV10's energies, in the same gap, has (0/−1) at 2.23 eV.", "At a charge of −1, with one unpaired electron and 75% of the atoms' spin on one Te and one Se, it has 5 Mg at 2.66 to 3.12 Å and 1 Se at 3.00 Å, and one Se atom has moved 1.3 Å away from it. At a charge of 0, it has 1 Se at 2.61 Å, 3 Mg at 2.67 to 3.02 Å and 1 Te at 3.22 Å, and one Mg atom has moved 1.1 Å away from it.", "No run was made at a positive charge, since the search stops where PBEsol shows no level of the defect's own for more holes, so such a state isn't ruled out.", "HSE06 often makes so wide a gap too narrow, by a few tenths of an eV or, in the widest, by over 2 eV, so levels may lie further from one edge or both than is given, and one just inside the true gap may be missed."]}, "run_times": {"this_property": ["Our DFT code, r²SCAN single point, 2 runs (8 atoms): 5 s (49 k-points) and 6 s (196 k-points) on 4 vCPUs (AMD EPYC 9R45).", "Our DFT code, r²SCAN single point with band energies, 3 runs (8 atoms): from 6 s (49 k-points, bands at 8 k-points) to 15 s (49 k-points, bands at 41 k-points) on 4 vCPUs, summing to 30 s.", "Our DFT code, HSE06 single point with band energies (8 atoms, 49 k-points, bands at 1 k-point): 48 s on 16 vCPUs (Intel Xeon).", "Our DFT code, r²SCAN DFPT Γ-point phonons, permittivity and Born charges with their ground state (8 atoms, 100 k-points, further k-points of its own for the field's response): 5 s on one H100 GPU.", "pydefect, finite-size charge corrections, 7 runs: 2 to 3 s each on 4 vCPUs, summing to 17 s.", "Its runs, timed or not, include those on the perfect crystal, and the semilocal search for the defect's structures."]}}